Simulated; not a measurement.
{"formula": "Cr23C6", "space_group": "Fm-3m", "property": "a calculation that gave no result", "of": {"calculation": "harmonic phonons", "settings": {"functional": "r2SCAN", "listed": true}}, "method": {"name": "harmonic phonons, for the crystal as relaxed in r²SCAN", "program": "dft"}, "notes": ["The remaining notes are on the crystal's structure and ground state.", "r²SCAN puts the magnetic metals Cr, Fe and Co too low in energy beside many of their compounds, so one that has been made can seem unstable, most of all where that element is among its competing phases.", "r²SCAN can give a metal moments that are too large, or that the real one lacks, and can choose the wrong order."], "caution": "The crystal's structure or ground state is in some doubt; see the notes after the results.", "structure": {"cell": {"a": 10.715}, "sites": [["Cr", "4a", 0, 0, 0], ["Cr", "8c", 0.25, 0.25, 0.25], ["Cr", "32f", 0.3824, 0.3824, 0.3824], ["Cr", "48h", 0, 0.17, 0.17], ["C", "24e", 0.2733, 0, 0]], "relaxed_in": "r²SCAN", "starting_structure": "a measured one from the Crystallography Open Database"}, "ground_state": {"method": "r²SCAN", "program": "dft", "energy_above_hull_meV_per_atom": 95, "magnetic_order": "ferrimagnetic", "kind_of_order_is_decided_in_this_method": false}, "notes_on_the_results": {"notes": ["It was stopped before it finished.", "The remaining notes are on the crystal's structure and ground state.", "The magnetic order is undecided, since most of the net moment is that of Cr spins, alone or in chains or layers, on which the other spins' couplings largely cancel, and no order was obtained that differs only in that these alternate.", "In its magnetic order, a distortion strains the crystal by up to 0.3% and shifts atoms by up to 0.07 Å, which is averaged out in the structure that is given."]}, "run_times": {"this_calculation": ["r²SCAN single point, 547 runs (spin-polarised): from 2.6 min (29 atoms, 192 k-points) to 19 min (58 atoms, 96 k-points) on 16 vCPUs, summing to 81 h."]}}